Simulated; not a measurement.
{"formula": "ZnSO4·7H2O", "space_group": "P2_12_12_1", "property": "relaxed structure and ground state", "method": {"name": "r²SCAN+D4", "program": "dft", "in_general": "The crystal is relaxed with density functional theory in a plane-wave PAW code, using r²SCAN+D4, with spin. That is r²SCAN, a meta-GGA functional, with the D4 correction for dispersion forces. DFT starts from a learned potential's guess (PET-MAD or PET-OMat) where that lies near the starting structure, and from the starting structure too where the guess goes far. A few collinear magnetic orders are tried wherever a moment survives, and the relaxation keeps the starting symmetry unless such an order lowers it. All this is at 0 K, for perfectly ordered crystals, without zero-point energy, spin–orbit coupling or a Hubbard U. D4 adds an attraction between pairs of atoms, whose strength goes by their elements, their numbers of neighbours and their estimated charges, and a term for triples. For many elements the pairs' strength can change abruptly with the number of neighbours, which put steps of up to 40 meV per atom in the energies of their measured crystals as we scaled the cells. Such steps turned up with Be, Na, Mg, K, Ca, Cr, Mn, Fe, Co, Ni, Rb, Sr, Tc, Ru, Pd, In, Sn, Cs, Ba, Eu, Re, Os, Tl and Pb, though seldom with some of them. Smaller ones, of up to about 7 meV per atom, also turned up with some of the other elements, most often Mo and W."}, "structure": {"cell": {"a": 6.674, "b": 11.751, "c": 11.892}, "sites": [["Zn", "4a", 0.0405, 0.0826, 0.3962], ["H", "4a", -0.0107, 0.518, 0.3654], ["H", "4a", 0.0155, 0.8964, 0.5259], ["H", "4a", 0.024, 0.6369, 0.8865], ["H", "4a", 0.0518, 0.5675, 0.4819], ["H", "4a", 0.1037, 0.2685, 0.2795], ["H", "4a", 0.1304, 0.7664, 0.1965], ["H", "4a", 0.0907, 0.9048, -0.0024], ["H", "4a", 0.2246, 0.5817, 0.9372], ["H", "4a", 0.1635, 0.7792, 0.9661], ["H", "4a", 0.1985, 0.879, 0.4456], ["H", "4a", 0.1872, 0.421, 0.7242], ["H", "4a", 0.1978, 0.9193, 0.7239], ["H", "4a", 0.2436, 0.5444, 0.6806], ["H", "4a", 0.253, 0.9535, 0.2471], ["S", "4a", 0.0036, 0.2226, 0.8237], ["O", "4a", 0.0007, 0.2444, 0.3334], ["O", "4a", 0.0178, 0.3489, 0.8246], ["O", "4a", 0.0667, 0.501, 0.4334], ["O", "4a", 0.0701, 0.1763, 0.9324], ["O", "4a", 0.0691, 0.9185, 0.4529], ["O", "4a", 0.1074, 0.6304, 0.9539], ["O", "4a", 0.1351, 0.1777, 0.7315], ["O", "4a", 0.2046, 0.6873, 0.6989], ["O", "4a", 0.1912, 0.0296, 0.2444], ["O", "4a", 0.1897, 0.8602, 0.9553], ["O", "4a", 0.2378, 0.5374, 0.1671]], "relaxed_in": "r²SCAN+D4", "starting_structure": "a measured one from the Crystallography Open Database", "before_relaxation": {"space_group": "P2_12_12_1", "cell": {"a": 6.772, "b": 11.728, "c": 11.973}, "sites": [["Zn", "4a", 0.0399, 0.0777, 0.3939], ["H", "4a", 0.015, 0.518, 0.374], ["H", "4a", 0.026, 0.885, 0.496], ["H", "4a", 0.038, 0.631, 0.903], ["H", "4a", 0.06, 0.568, 0.475], ["H", "4a", 0.085, 0.254, 0.271], ["H", "4a", 0.092, 0.754, 0.193], ["H", "4a", 0.122, 0.904, 0.005], ["H", "4a", 0.176, 0.585, 0.945], ["H", "4a", 0.186, 0.81, 0.965], ["H", "4a", 0.197, 0.871, 0.432], ["H", "4a", 0.21, 0.436, 0.714], ["H", "4a", 0.216, 0.912, 0.724], ["H", "4a", 0.238, 0.542, 0.695], ["H", "4a", 0.246, 0.964, 0.25], ["S", "4a", 0.0092, 0.2266, 0.817], ["O", "4a", 0.0047, 0.2392, 0.3293], ["O", "4a", 0.0171, 0.3511, 0.814], ["O", "4a", 0.0657, 0.5097, 0.4376], ["O", "4a", 0.0737, 0.1851, 0.9247], ["O", "4a", 0.0737, 0.9147, 0.4512], ["O", "4a", 0.1091, 0.627, 0.96], ["O", "4a", 0.1369, 0.1803, 0.7287], ["O", "4a", 0.1924, 0.6886, 0.7047], ["O", "4a", 0.1939, 0.0288, 0.2485], ["O", "4a", 0.2032, 0.8642, 0.964], ["O", "4a", 0.2269, 0.5318, 0.1726]]}}, "values": {"volume_Å3_per_atom": 8.64, "density_g_per_cm3": 2.05, "formation_energy_eV_per_atom": -1.195, "band_gap_eV": 5.61, "least_direct_gap_eV": 5.61, "magnetic_order": "none"}, "measured": ["The calculation began from the structure of COD 9017540 (Anderson et al., Mineralogical Magazine, 2005)."], "notes_on_the_results": {"notes": ["Relaxed ZnSO₄·7H₂O: space group P2_12_12_1, 108 atoms in the primitive cell, 8.64 Å³ per atom, 2.05 g/cm³", "Neighbours: Zn has 6 O at 2.05 to 2.16 Å [ZnO₆ octahedron, angles 86 to 97°]. H1, H2, H3, H4, H9, H11 and H12 have 1 O at 0.97 to 0.98 Å, and face 1 O at 1.76 to 1.88 Å (O–H···O 159 to 173°). H5, H6, H7, H8, H10, H13 and H14 have 1 O at 0.98 to 0.99 Å, and face 1 O at 1.68 to 1.75 Å (O–H···O 170 to 177°). S has 4 O (2 at 1.47, 1 at 1.49 and 1 at 1.50 Å). O1, O5, O6, O9, O10 and O11 have 2 H at 0.97 to 0.99 Å (104 to 109° apart) and 1 Zn at 2.05 to 2.16 Å. O2, O4, O7 and O8 have 1 S at 1.47 to 1.50 Å. O3 has 2 H at 0.98 Å (106° apart).", "The strongest bonds, judged by their lengths, form separate ZnO₆H₁₂, SO₄ and H₂O groups, and the shortest contact between those is H–O at 1.68 Å. Between atoms other than H it is O–O at 2.66 Å.", "DFT ends in this structure both from the starting structure and from a learned potential's guess.", "Formation energy: −1.195 eV per atom, from hcp Zn (space group P6_3/mmc), H₂ molecules, orthorhombic S₈ (space group Fddd) and O₂ molecules.", "Magnetism: no moments survive from a start with parallel spins.", "Band gap (r²SCAN+D4): 5.61 eV, direct, at Γ."]}, "run_times": {"this_calculation": ["The learned potential PET-MAD, first guess at the structure, which DFT may not use (108 atoms): 69 s on 4 vCPUs (Intel Xeon).", "r²SCAN+D4 single point, 2 runs (108 atoms, 12 k-points, spin-polarised): 83 s each on 16 vCPUs (Intel Xeon).", "r²SCAN+D4 relaxation, 3 runs (108 atoms): from 46 s (12 k-points, 9 steps) to 1.8 min (54 k-points, 2 steps) on 16 vCPUs (Intel Xeon), summing to 3.4 min.", "r²SCAN+D4 single point with band energies, 2 runs (108 atoms, 12 k-points): 21 s (bands at 4 k-points) and 50 s (bands at 46 k-points) on 16 vCPUs.", "Together these used 2.0 vCPU-hours."]}}